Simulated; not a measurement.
{"formula": "RbSeF5", "space_group": "Pnma", "property": "spin–orbit splittings at the band edges", "method": {"name": "r²SCAN with spin–orbit coupling", "program": "dft", "known_error": "In our tests on 11 semiconductors with no atom heavier than tellurium, r²SCAN's split-off energies were typically 5% under the measured ones (in Carrier and Wei, arXiv:cond-mat/0403409), while its gaps are usually too narrow, and its spin splittings have had only one test against measurement (Sakano et al., arXiv:1205.3005)."}, "notes": ["The bands, and so the gap, were made self-consistent with spin–orbit coupling, with no atom moved.", "The crystal has an inversion, which with time reversal keeps every level twofold, so no band's spins are split.", "The remaining notes are on the crystal's structure and ground state.", "The gap of a halide in r²SCAN is typically 25 to 35% too narrow, by our tests."], "structure": {"cell": {"a": 10.01, "b": 6.083, "c": 7.75}, "sites": [["Rb", "4c", 0.1636, 0.25, 0.1379], ["Se", "4c", 0.0845, 0.25, 0.6394], ["F", "4c", 0.2524, 0.25, 0.6985], ["F", "8d", 0.071, 0.0336, 0.809], ["F", "8d", 0.1407, 0.0366, 0.4815]], "relaxed_in": "r²SCAN", "starting_structure": "a guess, made by putting other elements into another crystal's structure, and relaxing or resizing it with learned potentials"}, "values": {"r²SCAN_gap_without_the_coupling_eV": 5.17, "r²SCAN_gap_with_the_coupling_eV": 5.16, "valence_top_at": "Γ", "conduction_bottom_at": "Γ", "valence_spin_splitting_meV": 0, "valence_spin_splitting_coefficient_α_eV_Å": 0, "conduction_spin_splitting_meV": 0, "conduction_spin_splitting_coefficient_α_eV_Å": 0}, "ground_state": {"method": "r²SCAN", "program": "dft", "energy_above_hull_meV_per_atom": 0, "magnetic_order": "none"}, "notes_on_the_results": {"notes": ["Without the coupling, the valence edge at Γ has three levels within 126 meV. With it, the second pair of levels there lies 120 meV lower than the first, and the third 126 meV lower. The closest fit to one threefold level has a split-off energy of under 1 meV. That doesn't count as a value, since unrelated levels can fit so small an energy by chance.", "Without the coupling, the conduction edge isn't a threefold level that lies clear of the other bands, so it gets no split-off energy."]}, "run_times": {"this_property": ["r²SCAN+SOC single point with band energies (28 atoms, 24 k-points, with a search for the band edges over many further k-points): 38 s on 16 vCPUs (Intel Xeon)."]}}